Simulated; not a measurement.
{"formula": "LiV2O2(BO3)", "space_group": "P2_1/c", "property": "relaxed structure and formation energy", "method": {"name": "r²SCAN+U (U = 1 eV on V)", "program": "dft", "known_error": "On oxides and halides with a U in our tests, it missed measured formation enthalpies by 0.03 eV per atom and volumes by 1% on average. Its competing phases and elements may have used any of our builds. Put on one zero, their energies agreed within 0.13 meV per atom in nine of ten, but about one magnetic run in fifty ended in another state."}, "notes": ["A learned potential took the relaxation's first steps, and DFT finished it. No distortion of lower symmetry was looked for, except any that an order of spins or orbitals brings, so the crystal may be unstable against one.", "The hull is built from a list of measured and predicted phases of these elements, in the same method. Most of those were relaxed by a learned potential and then loosely by DFT, which in a few left the potential's cell as it was.", "The energies of the metals with a U, and of O₂, F₂ and Cl₂, each have a shift that is fitted to measured formation enthalpies.", "A label such as Li1 counts that element's sites, in the structure's order.", "The formation energy is relative to bcc Li, V's fitted energy, α-rhombohedral B and O₂'s fitted energy.", "Our list of phases has no other structure of this formula, so none was compared.", "The relaxed crystal is itself among the listed phases, one from the Materials Project.", "Its gap is called direct or indirect in the zone of the magnetic cell, which is twice as large as the crystal's primitive cell and folds its bands.", "In our tests on oxides, the gap in r²SCAN with a U missed measured ones by 0.5 eV on average, and was about as often too wide as too narrow.", "r²SCAN+U can choose the wrong magnetic order, or give one to a crystal that really has none.", "With a U, an order of the d orbitals can distort a crystal far more than it really does."], "caution": "Some of these results are doubtful; see the notes after them.", "values": {"formation_energy_eV_per_atom": -2.569, "energy_above_hull_meV_per_atom": 2, "band_gap_eV": 1.16, "gap_is_direct": true, "least_direct_gap_eV": 1.16, "density_g_per_cm3": 3.96, "volume_Å3_per_atom": 9.31, "magnetic_order": "antiferromagnetic", "kind_of_order_is_decided_in_this_method": true, "net_moment_μB_per_formula_unit": 0.0, "dimensions_of_bonding": 3, "is_polar": false, "nearest_neighbours_Å": {"B–O": 1.33, "V–O": 1.9, "Li–O": 2.09}, "neighbours": {"Li1 and Li2": "6 O at 2.09 to 2.14 Å [LiO₆ octahedron, angles 83 to 97°]", "V1 and V2": "6 O at 1.90 to 2.16 Å [VO₆ octahedron, uneven bonds, angles 81 to 97°]", "B": "3 O (1 at 1.33, 1 at 1.40 and 1 at 1.41 Å)", "O1": "1 B at 1.33 Å, 1 V at 2.03 Å and 2 Li at 2.11 Å", "O2": "1 B at 1.40 Å, 2 V at 2.04 and 2.07 Å and 1 Li at 2.14 Å", "O3": "1 B at 1.41 Å and 3 V (1 at 2.08, 1 at 2.10 and 1 at 2.16 Å)", "O4": "3 V (1 at 1.90, 1 at 1.97 and 1 at 2.00 Å) and 1 Li at 2.12 Å", "O5": "3 V (1 at 1.99, 1 at 2.00 and 1 at 2.02 Å) and 2 Li at 2.09 Å"}, "shortest_distances_of_other_pairs_Å": {"Li–V": 2.73, "Li–Li": 2.98, "V–V": 2.98}, "lowest_mixture_of_other_formulas": [{"formula": "V3BO6", "space_group": "P2_12_12_1", "share_of_atoms": 0.556, "formation_energy_eV_per_atom": -2.581, "structure_is_from": "the Materials Project"}, {"formula": "LiBO2", "space_group": "I-42d", "share_of_atoms": 0.222, "formation_energy_eV_per_atom": -2.636, "structure_is_from": "the Materials Project"}, {"formula": "LiVO2", "space_group": "R-3m", "share_of_atoms": 0.222, "formation_energy_eV_per_atom": -2.481, "structure_is_from": "the Materials Project"}], "energy_above_that_mixture_meV_per_atom": 2}, "structure": {"cell": {"a": 2.978, "b": 12.248, "c": 9.191, "beta": 90.03}, "sites": [["Li", "2a", 0, 0, 0], ["Li", "2d", 0.5, 0, 0.5], ["V", "4e", 0.0055, 0.11, 0.7412], ["V", "4e", 0.4939, 0.7162, 0.4979], ["B", "4e", 0.0026, 0.1369, 0.2767], ["O", "4e", 0.0001, 0.0417, 0.3469], ["O", "4e", 0.0017, 0.6469, 0.3747], ["O", "4e", 0.0099, 0.2361, 0.3556], ["O", "4e", 0.4979, 0.1519, 0.6104], ["O", "4e", 0.4995, 0.0808, 0.8815]], "relaxed_in": "r²SCAN+U (U = 1 eV on V)", "before_relaxation": {"source": "a calculated one from the Materials Project", "space_group": "Pbam", "cell": {"a": 9.315, "b": 12.402, "c": 3.059}, "sites": [["Li", "2a", 0, 0, 0], ["Li", "2d", 0, 0.5, 0.5], ["V", "4g", 0.2403, 0.3913, 0], ["V", "4h", 0.0021, 0.2161, 0.5], ["B", "4g", 0.2239, 0.6384, 0], ["O", "4g", 0.1253, 0.1477, 0], ["O", "4g", 0.1451, 0.7371, 0], ["O", "4g", 0.1538, 0.5439, 0], ["O", "4h", 0.1106, 0.3489, 0.5], ["O", "4h", 0.1186, 0.919, 0.5]]}}, "notes_on_the_results": {"notes": ["The crystal's structure is within 0.1 Å of space group Pbam.", "The crystal's relaxation began in space group Pbam with 36 atoms in the primitive cell, and didn't keep that symmetry.", "Through its 6 O, Li1 shares edges with 2 Li and 6 V, and corners with 4 V and 2 B. Through its 6 O, Li2 shares edges with 2 Li and 4 V, and corners with 2 V and 4 B. Through its 6 O, V1 shares edges with 3 Li and 4 V, and corners with 2 Li, 2 V (V–O–V 122 to 124°) and 2 B. Through its 6 O, V2 shares edges with 2 Li and 4 V, and corners with 1 Li, 2 V (V–O–V 122 to 124°) and 4 B. Through its 3 O, B shares corners with 3 Li and 6 V.", "Occupations of the d shells' natural orbitals, out of 1 for each spin, with U = 1 eV on V: V1, majority 0.99, 0.97, 0.29, 0.21, 0.13 and minority 0.24, 0.19, 0.11, 0.08, 0.07; V2, majority 0.98 × 2, 0.28, 0.20, 0.18 and minority 0.23, 0.18, 0.11, 0.08, 0.06.", "The electrons with a U may settle in several states, and this is the lowest that a search found in this cell. The orbitals with a U have less symmetry than the starting structure, and the atoms were free to follow."]}, "run_times": {"relaxation_and_ground_state": ["The learned potential PET-OMat, first guess at the structure, which DFT may not use (36 atoms): 9 s on 4 vCPUs (AMD EPYC).", "r²SCAN+U single point, 14 runs (36 atoms): from 31 s (28 k-points, light settings) to 94 s (120 k-points, spin-polarised) on 4 vCPUs, summing to 15 min.", "r²SCAN+U single point, 61 runs (spin-polarised): from 8 s (36 atoms, 28 k-points) to 82 s (72 atoms, 60 k-points) on 16 vCPUs, summing to 31 min.", "r²SCAN+U single point (72 atoms, 8 k-points, spin-polarised, light settings): 4 s on one H100 GPU.", "r²SCAN+U search for the lowest filling of the orbitals, 2 runs (spin-polarised, light settings): 1.8 min (72 atoms, 4 k-points) and 3.9 min (36 atoms, 10 k-points) on 4 vCPUs (Intel Xeon).", "r²SCAN+U relaxation, 5 runs (spin-polarised): from 18 s (36 atoms, 28 k-points, 7 steps) to 76 s (72 atoms, 16 k-points, 8 steps) on 16 vCPUs (AMD EPYC), summing to 4.5 min.", "r²SCAN+U single point with band energies (72 atoms, 60 k-points, bands at 63 k-points, spin-polarised): 6 s on one H100 GPU.", "r²SCAN+U single point with band energies (72 atoms, 60 k-points, bands at 15 k-points, spin-polarised): 67 s on 16 vCPUs (Intel Xeon).", "Together these used 11 vCPU-hours and 10 s of an H100."]}}